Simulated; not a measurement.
{"formula": "La4SnP2", "space_group": "Cmcm", "property": "relaxed structure and formation energy", "method": {"name": "r²SCAN+rVV10", "program": "dft"}, "notes": ["A learned potential took the relaxation's first steps, and DFT finished it. No distortion of lower symmetry was looked for, except any that an order of spins or orbitals brings, so the crystal may be unstable against one.", "The states at the Fermi level are averaged over about 0.1 eV.", "A label such as La1 counts that element's sites, in the structure's order.", "The formation energy is relative to double hcp La, grey Sn and black P (measured enthalpies usually start from red P or else from white P, which lies higher)."], "structure": {"cell": {"a": 4.374, "b": 13.873, "c": 14.489}, "sites": [["La", "4a", 0, 0, 0], ["La", "4c", 0, 0.4386, 0.25], ["La", "8f", 0, 0.2689, 0.618], ["Sn", "4c", 0, 0.1082, 0.25], ["P", "8f", 0, 0.3642, 0.0594]], "relaxed_in": "r²SCAN+rVV10", "before_relaxation": {"source": "a calculated one from the Alexandria database", "space_group": "Cmcm", "cell": {"a": 4.343, "b": 13.948, "c": 14.552}, "sites": [["La", "4a", 0, 0, 0], ["La", "4c", 0, 0.4368, 0.25], ["La", "8f", 0, 0.2689, 0.6161], ["Sn", "4c", 0, 0.1078, 0.25], ["P", "8f", 0, 0.364, 0.0604]]}}, "values": {"formation_energy_eV_per_atom": -1.347, "energy_above_hull_meV_per_atom": 30, "cohesive_energy_eV_per_atom": 5.27, "band_gap_eV": 0.0, "states_at_fermi_level_per_eV_per_atom": 0.54, "unenhanced_sommerfeld_coefficient_mJ_per_K2_per_mol_of_atoms": 1.27, "density_g_per_cm3": 5.56, "volume_Å3_per_atom": 31.4, "magnetic_order": "antiferromagnetic", "kind_of_order_is_decided_in_this_method": true, "net_moment_μB_per_formula_unit": 0.0, "formation_energy_with_spin_orbit_eV_per_atom": -1.35, "band_gap_with_spin_orbit_eV": 0.0, "states_at_fermi_level_with_spin_orbit_per_eV_per_atom": 0.54, "dimensions_of_bonding": 3, "is_polar": false, "nearest_neighbours_Å": {"La–P": 2.89, "La–Sn": 3.21}, "neighbours": {"La1": "4 P at 3.01 Å and 2 Sn at 3.92 Å [LaP₄ square, angles 87 to 93°]", "La2": "2 P at 2.95 Å and 2 Sn at 3.21 Å", "La3": "3 P (1 at 2.89 and 2 at 2.99 Å), 2 Sn at 3.37 Å and 1 La at 3.82 Å", "Sn": "8 La (2 at 3.21, 4 at 3.37 and 2 at 3.92 Å) [1 more La at 4.58 Å]", "P": "6 La at 2.89 to 3.01 Å [PLa₆ octahedron, angles 86 to 94°]"}, "lowest_mixture_of_other_formulas": [{"formula": "La7SnP5", "space_group": "Cmcm", "share_of_atoms": 0.743, "formation_energy_eV_per_atom": -1.59, "structure_is_by_analogy": true}, {"formula": "La2Sn", "space_group": "Pnma", "share_of_atoms": 0.257, "formation_energy_eV_per_atom": -0.76, "structure_is_from": "Alexandria"}], "energy_above_that_mixture_meV_per_atom": 30}, "notes_on_the_results": {"notes": ["The values with spin–orbit coupling rest on a further run, with no atom moved and the spins started along c. All the others leave it out. The coupling's change in the states at the Fermi level is only rough, above all near a band's edge, since its tetrahedra aren't corrected for the bands' curvature.", "The hull is built from a list of measured and predicted phases of these elements, in the same method. Most of those were relaxed by a learned potential and then loosely by DFT, which in a few left the potential's cell as it was. Unlike the crystal, the competing phases and elements weren't searched for opposed orders of spins that no one atom holds, which could lower some of them.", "Through its 4 P, La1 shares edges with 4 La, and corners with 12 La (La–P–La 92 to 179°). Through its 2 P, La2 shares corners with 10 La (La–P–La 87 to 173°). Through its 3 P, La3 shares edges with 3 La, and corners with 9 La (La–P–La 87 to 179°). That count leaves out Sn.", "Another structure of this formula, one built by analogy with a form of La₄SnSb₂, in space group I-42d, lies 48 meV per atom above the crystal.", "Each spin is spread over several atoms or lies between them. The spin density's absolute value adds up to 0.94 μB per formula unit, and the moments within atomic spheres, without their signs, to 0.22. The state that counts as parallel spins has a net moment of 0.87 μB per formula unit. DFT often gives a metal weak moments that the real one lacks, so this one's may not be real."], "on_the_method": {"known_error": "On compounds with a large volume per atom in our tests, it missed measured formation enthalpies by 0.06 eV per atom and volumes by 1.7% on average. Its competing phases and elements may have used any of our builds. Put on one zero, their energies agreed within 0.13 meV per atom in nine of ten, but about one magnetic run in fifty ended in another state."}}, "run_times": {"relaxation_and_ground_state": ["The learned potential PET-MAD, first guess at the structure, which DFT may not use (14 atoms): 10 s on 4 vCPUs (Intel Xeon).", "r²SCAN+rVV10 single point, 2 runs (14 atoms): 22 s (96 k-points, light settings) and 43 s (24 k-points, spin-polarised) on 4 vCPUs.", "r²SCAN+rVV10 single point, 9 runs: from 15 s to 31 s (both of those: 28 atoms, 48 k-points, spin-polarised, light settings) on 16 vCPUs, summing to 3.5 min.", "r²SCAN+rVV10 relaxation, 2 runs (14 atoms, 96 k-points, 5 steps): 21 s and 34 s (spin-polarised) on 16 vCPUs (AMD EPYC).", "r²SCAN+rVV10 single point, 22 runs (spin-polarised): from 36 s (14 atoms, 40 k-points, light settings) to 7.2 min (14 atoms, 216 k-points) on 4 vCPUs (Intel Xeon), summing to 53 min.", "r²SCAN+rVV10 single point, 2 runs (28 atoms, 108 k-points, spin-polarised): 48 to 97 s each on 16 vCPUs (Intel Xeon).", "r²SCAN+rVV10 single point, 2 runs (14 atoms, 576 k-points, spin-polarised): 23 to 43 min each on 4 vCPUs (Intel Xeon).", "r²SCAN+rVV10 single point with band energies (14 atoms, 216 k-points, bands at 118 k-points, spin-polarised): 4.8 min on 16 vCPUs (Intel Xeon).", "r²SCAN+rVV10 single point with density of states (14 atoms, 54 k-points, 432-point k-mesh for the density of states, spin-polarised): 7.6 min on 4 vCPUs (Intel Xeon).", "r²SCAN+rVV10+SOC single point with density of states (14 atoms, 54 k-points, 432-point k-mesh for the density of states): 11 min on 16 vCPUs (AMD EPYC).", "Together these used 15 vCPU-hours."]}}